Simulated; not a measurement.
{"material": "amorphous Ge₁₀Se₇₆S₁₄", "nominal_atomic_percent": {"Ge": 10.0, "S": 14.0, "Se": 76.0}, "how_its_cells_were_made": "A learned potential (a NEP) cooled 6 melts of about 100 atoms (starting temperature 1200 K) at 0.7 K/ps, under 0.3 GPa, and another, PET-MAD, annealed them. VASP, in r²SCAN+rVV10 without spin, then relaxed each glass's atoms and volume at 0 K. The melts were cooled under a load, which was chosen to bring six trial glasses near their measured densities. So fast a quench leaves more disorder than a real glass has, and the composition may really crystallise or unmix.", "cell": "Number 3 of 6. One cell's values scatter about the glass's.", "atoms_in_the_cell": {"Ge": 10, "S": 14, "Se": 76}, "structure": {"method": "A learned potential's quench, last relaxed in r²SCAN+rVV10 by our DFT code.", "cubic_cell_side_angstrom": 14.447, "positions_angstrom": {"Ge": [[13.87, 0.83, 1.7], [5.8, 6.73, 11.12], [5.44, 3.38, 10.36], [9.95, 12.65, 9.81], [14.24, 2.36, 13.62], [0.47, 7.97, 12.88], [2.3, 6.78, 10.92], [10.59, 1.3, 8.37], [10.95, 3.49, 5.9], [1.93, 3.04, 10.99]], "S": [[10.88, 10.87, 10.8], [13.65, 3.03, 1.24], [3.07, 14.35, 5.58], [13.17, 3.14, 11.82], [7.14, 9.84, 7.01], [4.9, 5.17, 3.86], [8.88, 3.43, 6.82], [2.43, 6.88, 13.14], [4.5, 3.56, 5.1], [5.73, 9.97, 2.4], [6.87, 8.05, 12.58], [0.45, 8.01, 10.61], [12.24, 2.06, 7.02], [1.76, 4.93, 9.82]], "Se": [[4.63, 8.77, 0.98], [7.34, 6.0, 9.45], [9.21, 4.31, 12.07], [12.01, 6.85, 11.66], [6.39, 13.21, 9.49], [1.1, 4.16, 5.16], [0.48, 10.21, 13.63], [8.25, 2.53, 0.72], [0.72, 11.72, 4.26], [10.81, 9.18, 7.11], [6.23, 7.23, 0.08], [2.81, 13.43, 12.62], [10.78, 5.01, 2.62], [3.66, 4.85, 2.05], [5.98, 11.5, 13.58], [9.04, 10.97, 3.48], [8.87, 0.16, 7.17], [5.72, 4.65, 8.39], [11.51, 0.02, 10.1], [11.14, 11.38, 4.51], [13.68, 7.92, 3.74], [1.23, 9.65, 1.32], [1.64, 0.53, 2.53], [3.69, 1.8, 10.0], [1.84, 10.99, 10.16], [13.13, 9.61, 7.09], [13.43, 11.75, 8.0], [1.71, 2.78, 7.1], [8.43, 7.32, 4.02], [11.41, 11.89, 12.71], [10.09, 2.97, 13.78], [6.26, 11.99, 1.36], [10.51, 7.55, 8.8], [5.84, 1.05, 12.61], [7.44, 0.52, 14.2], [14.38, 5.97, 2.62], [7.44, 6.48, 6.01], [9.84, 6.56, 12.45], [1.11, 0.66, 6.45], [5.87, 8.2, 6.26], [9.48, 3.33, 8.98], [2.06, 3.06, 13.35], [2.19, 9.33, 7.03], [10.79, 2.87, 3.61], [4.12, 7.9, 9.93], [2.81, 13.11, 10.24], [5.01, 4.79, 12.24], [12.17, 6.02, 8.18], [13.83, 0.03, 13.9], [6.02, 1.01, 3.06], [3.72, 12.61, 6.65], [5.42, 11.1, 9.86], [9.73, 9.18, 0.01], [13.99, 11.42, 10.24], [7.23, 9.74, 9.22], [7.62, 12.54, 4.51], [12.2, 0.06, 3.16], [8.03, 13.17, 11.12], [2.18, 6.66, 2.04], [12.61, 12.09, 2.83], [13.23, 6.51, 13.71], [9.6, 11.52, 14.15], [2.65, 7.12, 6.7], [6.26, 2.28, 5.11], [9.59, 12.39, 7.5], [3.6, 11.41, 13.4], [10.6, 8.66, 2.1], [8.11, 0.07, 3.24], [13.09, 9.23, 1.88], [1.6, 12.62, 2.25], [0.5, 6.05, 6.33], [2.85, 10.85, 5.13], [8.51, 5.57, 2.5], [7.22, 1.89, 10.81], [14.38, 1.83, 10.49], [11.75, 5.72, 5.88]]}}, "density": {"method": "The volume that VASP's r²SCAN+rVV10 gave after the learned potential's quench.", "known_error": "It was about 4% under the measured density in 32 chalcogenide glasses and films.", "g_per_cm3": 3.95}, "thermal_conductivity": {"method": "Calculated by the harmonic theory of Allen and Feldman, in r²SCAN+rVV10 without spin, by our plane-wave PAW DFT code. That relaxed the cell's atoms again at its volume, to 0.003 eV/Å, and found its force constants by perturbation theory, at 300 eV and Γ. They were interpolated to 4×4×4 wavevectors, with the long-ranged forces of the Born charges. A mode's diffusivity sums its couplings to the others by the heat flux, and we gave that sum's delta function a Gaussian's standard deviation of 0.39 meV, which is four spacings of the lower half of the modes. The modes have Bose–Einstein statistics, and the structure is frozen at every temperature. Anharmonicity, the long free paths of sound waves, any electrons' heat and a film's interfaces are left out.", "known_error": "It usually reads low, and it failed its check on changes. For about 35 chalcogenide glasses and films at room temperature, it gave a median of about 0.75 of the measured value, and 0.6 to 1.15 for eight in ten. Most bulk selenides read about 0.7, as did Ge₂Sb₂Te₅, the best-measured film, while one laboratory's films and two Te-rich glasses mostly read high. It followed the changes among bulk Ge–Ga–Se glasses, but among like tellurides it did worse than assuming none. Other temperatures are unchecked, and many such glasses soften or crystallise below 600 K.", "at_300_k_w_per_m_k": 0.138, "along_x_y_and_z_at_300_k_w_per_m_k": [0.135, 0.171, 0.109], "by_temperature_w_per_m_k": {"100 K": 0.128, "150 K": 0.134, "200 K": 0.136, "250 K": 0.138, "300 K": 0.138, "400 K": 0.139, "500 K": 0.139, "600 K": 0.139}}, "dielectric_response": {"method": "Perturbation theory in r²SCAN+rVV10 by our DFT code, on one shifted k-point, with the ions' part from the harmonic modes at Γ. One soft mode can dominate that part in a cell.", "known_error": "These weren't checked against measurements, and defect levels in a quenched cell's gap can inflate them. In 99 chalcogenide cells the electronic constant was a median 6% above that of a method in VASP, and the static one 9%.", "electronic_dielectric_constant": 6.85, "static_dielectric_constant": 9.07, "mean_born_charges_e": {"Ge": 2.47, "S": -0.87, "Se": -0.16}}, "run_times": ["r²SCAN+rVV10 relaxation, perturbation theory with a field and Allen–Feldman sums in our DFT code (100 atoms): 1,064 s on 16 vCPUs (AMD EPYC)."]}